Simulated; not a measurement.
{"formula": "PtGeSe", "space_group": "P2_13", "property": "electric field gradients and quadrupole couplings", "method": {"name": "r²SCAN", "program": "dft", "known_error": "In our tests on 74 crystals, 83 quadrupole couplings of various elements lay typically 10% from the measured ones, and within 25% four times in five, though small ones can be far off."}, "notes": ["The gradients are for atoms at rest. Vzz is the tensor's principal value of largest size. A coupling is the size of eQVzz/h, for the isotope's tabulated quadrupole moment Q (Stone, IAEA, INDC(NDS)-0833, 2021).", "Spin–orbit coupling is left out, which can move the gradients at and beside Pt. In our tests it moved some heavy elements' by next to nothing, and Bi's in Bi₂Se₃ by over half."], "caution": "The crystal's structure or ground state is in some doubt; see the notes after the results.", "values": {"sites": {"Pt": {"Vzz_1e21_V_per_m2": null}, "Ge": {"Vzz_1e21_V_per_m2": 13.3, "asymmetry": 0.0, "Vzz_axis": "along ⟨111⟩ (towards a neighbouring Se)", "isotope": "73Ge", "quadrupole_coupling_size_MHz": 63.0, "highest_NQR_line_MHz": 10.5}, "Se": {"Vzz_1e21_V_per_m2": -1.35, "asymmetry": 0.0}}}, "structure": {"cell": {"a": 6.061}, "sites": [["Pt", "4a", 0.0082, 0.0082, 0.0082], ["Ge", "4a", 0.6169, 0.6169, 0.6169], ["Se", "4a", 0.3818, 0.3818, 0.3818]], "relaxed_in": "r²SCAN", "starting_structure": "a guess, made by putting other elements into another crystal's structure, and relaxing or resizing it with learned potentials"}, "ground_state": {"method": "r²SCAN", "program": "dft", "energy_above_hull_meV_per_atom": 22, "magnetic_order": "none"}, "notes_on_the_results": {"notes": ["In 10²¹ V/m², Vzz comes out as −8.24 (asymmetry 0.00) at Pt. That isn't given as a value, since it's what is left of large parts that cancel, on which our codes have disagreed.", "Among the atoms of Ge, Vzz lies along 4 different directions.", "By Löwdin's projections, Ge's p orbital along the axis of Vzz holds 0.67 electrons, and the two across it 0.93 each on average. These counts move charge from anions to cations, so they compare only between sites with like neighbours, and to about 0.03 electron. In our tests such counts followed large changes of a gradient, but not always those of about 10%.", "The remaining notes are on the crystal's structure and ground state.", "The crystal lies 22 meV per atom above another structure of this formula, a measured one (COD 2106920) in space group Pca2_1.", "At its size, the gap in r²SCAN is typically 20 to 40% too narrow, by our tests, and can be under half the real one."]}, "run_times": {"this_property": ["r²SCAN single point with electric field gradients (12 atoms, 250 k-points): 14 s on 4 vCPUs (AMD EPYC).", "r²SCAN single point (12 atoms, 250 k-points): 19 s on 4 vCPUs (AMD EPYC).", "Together these used 2.2 vCPU-minutes."]}}